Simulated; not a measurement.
{"formula": "MgAgAu4Al2", "space_group": "R-3m", "property": "Mössbauer parameters", "of": {"nucleus": "197Au"}, "method": {"name": "r²SCAN", "program": "dft", "known_error": "Those of linear gold(I) were 11 to 38% too small, and those of square-planar gold(III) up to 1.9 mm/s off, most of all where the measured one is near zero."}, "notes": ["Spin–orbit coupling is left out, which can move the gradients at and beside Au. In our tests it moved some heavy elements' by next to nothing, and Bi's in Bi₂Se₃ by over half.", "The line was fitted to shifts from −1.47 to +2.45 mm/s, so one outside that range may be further off."], "caution": "Some of these results are doubtful; see the notes after them.", "structure": {"cell": {"a": 4.543, "c": 22.362}, "sites": [["Mg", "3a", 0, 0, 0], ["Ag", "3b", 0, 0, 0.5], ["Au", "6c", 0, 0, 0.121], ["Au", "6c", 0, 0, 0.3712], ["Al", "6c", 0, 0, 0.248]], "relaxed_in": "r²SCAN", "starting_structure": "a calculated one from the Alexandria database"}, "values": {"sites": {"Au1": {"isomer_shift_mm_per_s": null, "quadrupole_splitting_mm_per_s": 0.54, "Vzz_1e21_V_per_m2": 5.07, "asymmetry": 0, "Vzz_axis": "along c (along its bonds to Al and Mg)"}, "Au2": {"isomer_shift_mm_per_s": null, "quadrupole_splitting_mm_per_s": -0.35, "Vzz_1e21_V_per_m2": -3.3, "asymmetry": 0, "Vzz_axis": "along c (along its bonds to Ag and Al)"}}}, "ground_state": {"method": "r²SCAN", "program": "dft", "energy_above_hull_meV_per_atom": 49, "magnetic_order": "none"}, "notes_on_the_results": {"notes": ["The parameters are for atoms at rest. Velocities are for the γ ray of 77.3 keV. The splitting has the sign of eQVzz, for the ground level's tabulated quadrupole moment Q of +547 mb (Stone, IAEA, INDC(NDS)-0833, 2021). A site's number counts its element's sites in the structure's order.", "At Au1 the isomer shift comes out as +2.64 mm/s.", "At Au2 the isomer shift comes out as +2.85 mm/s.", "At Au2, a coarser mesh of k-points changes the quadrupole splitting by 0.02 mm/s.", "By Löwdin's projections in the DFT code, Au1's d orbitals hold 9.69 electrons, and dxy + dx²−y² − (dxz + dyz)/2 − dz² is −0.02, with z along the axis of Vzz; Au2's d orbitals hold 9.72 electrons, and dxy + dx²−y² − (dxz + dyz)/2 − dz² is +0.01, with z along the axis of Vzz. These counts move charge from anions to cations, so they compare only between sites with like neighbours, and to about 0.03 electron. A positive imbalance makes Vzz more positive, but uneven p orbitals, which aren't counted, often outweigh it.", "The isomer shift is against a source in Pt, from the density at the nucleus by a straight line that is fitted to the measured shifts of 12 sites. It misses those by nearly a fifth of their range, so the shift isn't given as a value."]}, "run_times": {"this_property": ["r²SCAN single point with electric field gradients (8 atoms, 2,916 k-points): 46 s on 4 vCPUs (Intel Xeon).", "r²SCAN single point with electric field gradients on a coarser k-mesh as a check (8 atoms, 1,372 k-points): 62 s on 4 vCPUs (Intel Xeon).", "r²SCAN single point (8 atoms, 864 k-points): 24 s on 4 vCPUs (AMD EPYC).", "Together these used 8.8 vCPU-minutes."]}}